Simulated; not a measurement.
{"reaction": "[Sn(HO₂)(OH)₅]²⁻ + H₂O₂ ⇌ [Sn(HO₂)₂(OH)₄]²⁻ + H₂O", "what": "Exchange of hydroxide, oxide or water for H₂O₂, to give Sn(IV) with 2 × peroxide, at a net charge of −2", "ligand": {"name": "peroxide", "as_a_neutral_molecule": "H₂O₂", "SMILES_without_its_movable_protons,_and_with_its_donors_numbered": "[O-:1][O-:2]"}, "about": "An equilibrium in water at 25 °C and infinite dilution, of the sort that decides what wet etches, cleans and polishes dissolve and keep in solution. A complex here has one central atom, and is given in its lowest form found, with whatever number of bound waters that has. Ions and ligands are crossed to fill series, so many of these species would really precipitate, polymerise or react further, or form too slowly to be seen, and none of that is considered.", "series": ["Exchange of hydroxide, oxide or water for H₂O₂, to give M(IV) with 2 × peroxide, at a net charge of −2", "Exchange of hydroxide, oxide or water for L, with a charge of 0, to give Sn(IV) with 2 × L, at a net charge of −2", "Exchange of hydroxide, oxide or water for H₂O₂, to give Sn(IV) with n × peroxide, at a net charge of −2", "Exchange of hydroxide, oxide or water for H₂O₂, to give Sn(IV) with 2 × peroxide, at a net charge of q"], "method": {"solvent": "There are two models of the water, both inside a continuum. The fuller one gives each solute 12 explicit outer waters, beyond any that are bound to its centre. The other has no outer waters. The continuum has no hydrogen bonds, and hydrates small or highly charged ions too weakly, so without outer waters a reaction that neutralises charge is often too favourable by many powers of ten.", "structures": "The learned potential OrbMol-v2, with a cheap continuum and corrections from DFT, searched the number of bound waters, the donors, the protons' places, the shape and the conformation. The lowest forms were then relaxed in B3LYP-D4 by PySCF, in C-PCM water with SMD's radii, with def2-SVP on H to F, def2-TZVP on heavier atoms (less the main groups' f functions), and diffuse functions on N, chalcogens and halogens. They were ranked by their free energy in ωB97M-V, the main method, less 8 kJ/mol for each bound water, which is our estimate of its gain from outer waters. The lowest was given outer waters, as were any close second and any likely form with one or two more bound waters, which may last only among outer ones. The lowest of those was then taken, by that method and the potential's vibrations, or by DFT's own where those were in doubt. It's used in every method. The model with no outer waters uses the form from which that cluster was begun, which needn't be its own lowest. Except under its clusters, a species is described below as it is with no outer waters.", "outer_waters": "The learned potential searched about 250 arrangements of the outer waters on that form, and B3LYP-D4 relaxed the whole of the likeliest cluster in which the solute keeps its protons and ligands. Its vibrations are from one-sided differences of DFT's forces, less the potential's estimate of their anharmonic error. A solute X has the chemical potential of X(H₂O)₁₂, less that of (H₂O)₁₂ at a twelfth of the liquid's concentration. One minimum so stands for the liquid's many arrangements. Bound waters may come off as it relaxes, which leaves more than 12 outer ones, and those further ones are subtracted at water's own chemical potential. The solute's conformation isn't searched again among the waters, so it may keep an inner hydrogen bond that they would really open. A free ligand, or an ion with only water's ligands, usually has the mean of two or three independent searches. Any CCSD(T) value with outer waters is ωB97M-V's, plus what CCSD(T) changes in the reaction without them, in which each proton is for this counted as H₃O⁺ less H₂O. There is none if a species has another form among the waters.", "free_energies": "All methods share the terms for nuclear motion: a rigid rotor with B3LYP-D4's unscaled harmonic vibrations, from differences of its forces, with Grimme's free-rotor entropy for modes under about 100 cm⁻¹. Small imaginary wavenumbers, which waters' nearly free turns often give, count as real. The terms include the spin's multiplicity and the symmetry number, which for a complex and its clusters is that of its donors on the nearest ideal polyhedron, halved if it's chiral and its ligand isn't. A linear complex has the whole molecule's, if that is larger. Other forms, conformers and orbital degeneracy aren't counted. Solutes are at 1 mol/L, and water is the pure liquid.", "energies": "Final energies are single points by PySCF, in the def2-TZVPD basis with density fitting, in SMD's continuum of water at 25 °C, with SMD18's radii for Br and I and at least 2 Å for each metal. Elements past Kr have def2's scalar-relativistic core potentials, and there is no other relativity, no spin–orbit coupling and no counterpoise correction. The second continuum is C-PCM, with 1.2 times the van der Waals radii (1.32 Å for H, and at least 2.4 Å for metals) and no surface tensions. The values in a vacuum are on the same structures. There most ions with two or more negative charges don't bind their last electrons, which only the basis holds in. CCSD(T) is a composite estimate of its basis limit in a vacuum, with ωB97M-V's solvation energy added: Hartree–Fock in quadruple zeta, MP2's correlation extrapolated from triple and quadruple zeta (both by PySCF), and Psi4's DLPNO-CCSD(T) less its local MP2 in triple zeta, with its normal cut-offs, but for a tight one on pairs and looser ones on triples. The bases are jun-cc-pV(n+d)Z for H, B to F and Al to Cl, cc-pwCVnZ for the d block, and aug-cc-pwCVnZ less its highest diffuse shell for the heavier p block, with core potentials from Cu on. The d block's outer cores and the heavier p block's d shells are correlated, and other cores are frozen. On 14 small reactions of ours, the local approximation was 0.014 eV (0.6% of their mean size) from canonical CCSD(T) on average, and at most 0.04 eV (3%), and bound every complex a little too weakly.", "water": "With outer waters, a water molecule's chemical potential is the step from (H₂O)₁₂ to (H₂O)₁₃, by the means of about 16 searches of each. Without them, it's that of one molecule in the continuum, at 55.34 mol/L.", "properties": "Charges, spins and Wiberg's bond orders are of ωB97M-V's orbitals in SMD, in intrinsic atomic orbitals that are built on the free atoms' Hartree–Fock orbitals. The frontier levels are that calculation's too, where the lowest empty one is often a diffuse state, and the dipole is about the centre of mass.", "tests": "Of 464 species that were searched again with twice the starts, 13 came out over 14 kJ/mol lower with outer waters, which is 2.5 powers of ten in a constant, and 13 as much higher. The largest fall was 25 kJ/mol. Of 925 searches of outer waters on ions that had several, 1 ended over 25 kJ/mol above their middle one, or the lower of two. Such a stray is left out, but wouldn't be noticed in a complex with a ligand, which nearly always has only one. In 189 reactions with no outer waters, ωB97M-V/def2-QZVPPD was 2.9 kJ/mol from the main method on average (4.2% of their free energies' mean size). In 189 reactions with no outer waters, ωB97M-V by Psi4 was 0.9 kJ/mol from the main method on average (1.3% of their free energies' mean size).", "runs": "The runs below include those on rival forms, whose warnings needn't apply to the forms that are used."}, "results": [{"model": "with 12 outer waters", "equation": "[Sn(HO₂)(OH)₅]²⁻ + H₂O₂ ⇌ [Sn(HO₂)₂(OH)₄]²⁻ + H₂O", "known_error": "We found too few measured constants of this sort to check it. As a rough guide, this is the check of our binding constants. Against 553 binding constants that were measured, or follow from measured constants, ωB97M-V's values with 12 outer waters were 2.5 powers of ten off on average (50% of their mean size), with a mean error of +1.8.", "scatter": "Independent searches of one solute's outer waters scatter by about 6 kJ/mol, which here is a standard deviation of about 1.5 in the value.", "log₁₀ K of exchange": {"ωB97M-V": 0.1, "PBE0-D3(BJ)": 0.2, "r²SCAN-D4": -0.3, "CCSD(T)": 0.4}, "agreement": "The 4 methods differ in sign, and span 0.7. They share the structures and the model of the water, whose errors aren't in that spread."}, {"model": "with no outer waters", "equation": "[Sn(HO₂)(OH)₅]²⁻ + H₂O₂ ⇌ [Sn(HO₂)₂(OH)₄]²⁻ + H₂O", "known_error": "We found too few measured constants of this sort to check it. As a rough guide, this is the check of our binding constants. Against 553 binding constants that were measured, or follow from measured constants, ωB97M-V's values with no outer waters were 9.3 powers of ten off on average (185% of their mean size), with a mean error of +9.3.", "log₁₀ K of exchange": {"ωB97M-V": 1.8, "PBE0-D3(BJ)": 2.1, "r²SCAN-D4": 2.8, "LC-ωPBE-D3(BJ)": 1.6, "CCSD(T)": 2.2}, "agreement": "The 5 methods agree in sign, and span 1.2, or 67% of ωB97M-V's value. They share the structures and the model of the water, whose errors aren't in that spread.", "in_another_continuum": {"ωB97M-V in C-PCM": 3.0}}], "free_energy's_parts_kJ_per_mol": {"ωB97M-V energy in a vacuum": -57.5, "ωB97M-V SMD solvation": 34.4, "B3LYP-D4 nuclear motion, with spin and symmetry": 12.9, "total with no outer waters": -10.2, "ωB97M-V change to the model with outer waters": 9.8, "total with 12 outer waters": -0.4}, "species": [{"species": "[Sn(HO₂)(OH)₅]²⁻", "spin": "singlet", "coordination_number": 6, "shape": "octahedral", "opposite_each_other": ["O of HO₂ and OH", "OH and OH", "OH and OH"], "bonds_to_the_centre": [{"donor": "O of HO₂", "B3LYP-D4_lengths_Å": [2.158], "ωB97M-V_bond_orders": [0.43]}, {"donor": "OH", "B3LYP-D4_lengths_Å": [2.071, 2.073, 2.075, 2.088, 2.116], "ωB97M-V_bond_orders": [0.53, 0.52, 0.52, 0.51, 0.46]}], "ωB97M-V_charges_e": {"Sn": 1.9, "HO₂": -0.78, "OH, on average": -0.62}, "the_ligands'_movable_protons_are_on": {"O": 1}, "most_positive_proton": {"on": "O", "ωB97M-V_charge_e": 0.379, "B3LYP-D4_bond_length_Å": 0.969}, "ωB97M-V_levels_eV": {"highest filled": -8.775, "lowest empty": 0.635}, "ωB97M-V_dipole_D": 6.5, "ωB97M-V_SMD_solvation_energy_kJ_per_mol": -898.4, "CCSD_T1_diagnostic": 0.016, "B3LYP-D4_zero_point_energy_kJ_per_mol": 210.3, "symmetry_number": 4, "searched": {"relaxations by the learned potential": 396, "constitutions ranked by DFT": 25, "forms that DFT began to relax": 8}, "its_clusters_with_outer_waters": [{"hydrogen_bonds_given_to_the_outer_waters": 2, "hydrogen_bonds_taken_from_them": 11, "ωB97M-V_charge_on_them_e": -0.73, "B3LYP-D4_bonds_to_the_centre_Å": {"O of HO₂": [2.149], "OH": [2.064, 2.078, 2.085, 2.09, 2.106]}, "ωB97M-V_chemical_potential_less_that_with_no_outer_waters_kJ_per_mol": -32.2}]}, {"species": "H₂O₂", "spin": "singlet", "the_ligands'_movable_protons_are_on": {"O": 2}, "most_positive_proton": {"on": "O", "ωB97M-V_charge_e": 0.427, "B3LYP-D4_bond_length_Å": 0.975}, "ωB97M-V_most_negative_donor's_charge_e": -0.43, "ωB97M-V_levels_eV": {"highest filled": -11.226, "lowest empty": 1.436}, "ωB97M-V_dipole_D": 2.77, "ωB97M-V_SMD_solvation_energy_kJ_per_mol": -37.8, "CCSD_T1_diagnostic": 0.012, "B3LYP-D4_zero_point_energy_kJ_per_mol": 68.7, "symmetry_number": 2, "searched": {"relaxations by the learned potential": 88, "constitutions ranked by DFT": 1, "forms that DFT began to relax": 1}, "its_clusters_with_outer_waters": [{"hydrogen_bonds_given_to_the_outer_waters": 2, "hydrogen_bonds_taken_from_them": 3, "ωB97M-V_charge_on_them_e": 0.06, "ωB97M-V_chemical_potential_less_that_with_no_outer_waters_kJ_per_mol": 17.4}, {"hydrogen_bonds_given_to_the_outer_waters": 2, "hydrogen_bonds_taken_from_them": 3, "ωB97M-V_charge_on_them_e": 0.05, "ωB97M-V_chemical_potential_less_that_with_no_outer_waters_kJ_per_mol": 14.0}, {"hydrogen_bonds_given_to_the_outer_waters": 2, "hydrogen_bonds_taken_from_them": 3, "ωB97M-V_charge_on_them_e": 0.04, "ωB97M-V_chemical_potential_less_that_with_no_outer_waters_kJ_per_mol": 11.1}]}, {"species": "[Sn(HO₂)₂(OH)₄]²⁻", "spin": "singlet", "coordination_number": 6, "shape": "octahedral", "opposite_each_other": ["O of HO₂ and OH", "O of HO₂ and OH", "OH and OH"], "bonds_to_the_centre": [{"donor": "O of HO₂", "B3LYP-D4_lengths_Å": [2.138, 2.18], "ωB97M-V_bond_orders": [0.45, 0.39]}, {"donor": "OH", "B3LYP-D4_lengths_Å": [2.056, 2.058, 2.063, 2.103], "ωB97M-V_bond_orders": [0.55, 0.54, 0.54, 0.48]}], "ωB97M-V_charges_e": {"Sn": 1.89, "HO₂, on average": -0.74, "OH, on average": -0.6}, "the_ligands'_movable_protons_are_on": {"O": 2}, "most_positive_proton": {"on": "O", "ωB97M-V_charge_e": 0.382, "B3LYP-D4_bond_length_Å": 0.97}, "ωB97M-V_levels_eV": {"highest filled": -8.896, "lowest empty": 0.652}, "ωB97M-V_dipole_D": 6.66, "ωB97M-V_SMD_solvation_energy_kJ_per_mol": -871.0, "CCSD_T1_diagnostic": 0.0161, "B3LYP-D4_zero_point_energy_kJ_per_mol": 221.8, "symmetry_number": 2, "searched": {"relaxations by the learned potential": 528, "constitutions ranked by DFT": 43, "forms that DFT began to relax": 16}, "B3LYP-D4_harmonic_wavenumbers_cm⁻¹": "50 87 113 124 132 137 163 166 182 192 201 212 236 255 282 315 347 410 424 472 487 496 519 748 760 768 796 804 818 914 923 1491 1497 3180 3207 3790 3795 3796 3799", "B3LYP-D4_atoms_Å": "Sn 0.000 0.000 0.000; O -0.474 -1.091 1.776; O 0.473 -0.851 2.870; O 1.652 0.783 1.188; O 1.372 2.129 1.686; O -1.654 -0.912 -0.818; O 1.266 -1.524 -0.551; O -1.037 1.690 0.704; O 0.558 1.085 -1.664; H 1.104 -0.203 2.446; H 0.405 2.222 1.456; H -2.432 -0.346 -0.701; H 1.768 -1.265 -1.338; H -1.651 1.423 1.405; H 0.060 1.916 -1.697", "its_clusters_with_outer_waters": [{"hydrogen_bonds_given_to_the_outer_waters": 3, "hydrogen_bonds_taken_from_them": 9, "ωB97M-V_charge_on_them_e": -0.56, "B3LYP-D4_bonds_to_the_centre_Å": {"O of HO₂": [2.135, 2.179], "OH": [2.054, 2.055, 2.059, 2.089]}, "ωB97M-V_chemical_potential_less_that_with_no_outer_waters_kJ_per_mol": -17.3}], "the_first_cluster's_B3LYP-D4_atoms_Å": "Sn 0.000 0.000 0.000; O -0.180 -0.872 1.940; O 0.770 -0.330 2.901; O 1.440 1.298 0.995; O 0.831 2.550 1.432; O -1.394 -1.366 -0.638; O 1.572 -1.300 -0.279; O -1.382 1.463 0.558; O 0.275 0.831 -1.859; H 1.230 0.379 2.356; H -0.132 2.389 1.204; H -2.289 -0.999 -0.578; H 2.003 -1.163 -1.142; H -1.887 1.192 1.358; H 0.186 1.812 -1.913; O -2.152 -2.628 2.585; H -1.938 -3.244 1.849; H -1.497 -1.901 2.440; O 1.779 4.404 -0.312; H 1.631 5.281 0.070; H 1.454 3.765 0.373; O 2.463 -0.285 -2.925; H 2.154 -0.834 -3.660; H 1.652 0.203 -2.614; O -1.277 -0.102 -3.868; H -1.010 0.427 -4.634; H -0.715 0.239 -3.121; O -2.858 0.783 2.890; H -2.295 0.435 3.623; H -3.292 1.565 3.261; O 1.490 -3.665 0.916; H 2.154 -4.251 0.526; H 1.575 -2.792 0.425; O -0.055 3.572 -2.219; H -0.939 3.614 -1.785; H 0.573 3.959 -1.567; O -2.506 3.334 -0.947; H -2.737 4.066 -0.355; H -2.135 2.622 -0.350; O -1.108 -0.143 4.874; H -1.107 -1.111 5.037; H -0.356 -0.038 4.246; O 1.732 -2.825 3.588; H 1.677 -3.236 2.695; H 1.538 -1.879 3.403; O -0.773 -3.021 4.939; H -1.350 -3.034 4.139; H 0.132 -3.028 4.553; O -1.233 -3.917 0.258; H -0.281 -3.976 0.491; H -1.316 -3.002 -0.121"}], "run_times": ["a search by a learned potential (OrbMol-v2, with a cheap continuum), with single points by B3LYP-D4 in C-PCM water in PySCF, 4 runs (3 to 18 atoms): 18 to 204 s each on 8 vCPUs (AMD EPYC, Intel Xeon).", "relaxation of the likeliest forms by B3LYP-D4 in C-PCM water, in PySCF, 5 runs (14 to 15 atoms): 91 to 469 s each on 8 vCPUs (AMD EPYC, Intel Xeon).", "a search by a learned potential (OrbMol-v2, with a cheap continuum), with single points and forces by B3LYP-D4 in C-PCM water in PySCF, 4 runs (14 to 18 atoms): 224 to 484 s each on 8 vCPUs (AMD EPYC, Intel Xeon).", "relaxation of the likeliest forms by B3LYP-D4 in C-PCM water, in PySCF, 2 runs (3 to 4 atoms): 17 to 22 s each on 4 vCPUs (AMD EPYC).", "vibrations by B3LYP-D4 in C-PCM water, in PySCF, 2 runs (3 to 4 atoms): 5 to 9 s each on 4 vCPUs (AMD EPYC).", "def2-TZVPD single points in PySCF, in four functionals in SMD water, and in ωB97M-V also in C-PCM and a vacuum, 10 runs (3 to 15 atoms): 11 to 461 s each on 4 vCPUs (AMD EPYC, Intel Xeon).", "vibrations by B3LYP-D4 in C-PCM water, in PySCF, 2 runs (14 to 15 atoms): 144 to 178 s each on 16 vCPUs (AMD EPYC).", "a search of outer waters by a learned potential (OrbMol-v2, with a cheap continuum), 5 runs (40 to 51 atoms): 629 to 1,103 s each on 32 vCPUs (AMD EPYC).", "relaxation with outer waters by B3LYP-D4 in C-PCM water, in PySCF, 5 runs (40 to 51 atoms): 251 to 863 s each on 16 vCPUs (AMD EPYC).", "vibrations with outer waters by B3LYP-D4 in C-PCM water, in PySCF, 7 runs (40 to 51 atoms): 796 to 1,816 s each on 32 vCPUs (AMD EPYC, Intel Xeon).", "def2-TZVPD single points in PySCF, in three functionals in SMD water, 2 runs (50 to 51 atoms): 980 to 1,666 s each on 16 vCPUs (AMD EPYC, Intel Xeon).", "def2-TZVPD single points in PySCF, in three functionals in SMD water, 3 runs (40 atoms): 822 to 1,223 s each on 8 vCPUs (AMD EPYC)."]}